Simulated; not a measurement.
{"formula": "P3N5", "space_group": "C2/c", "property": "lattice thermal conductivity", "of": {"temperature_K": 600}, "method": {"name": "the phonons' Boltzmann equation with three-phonon, four-phonon and isotope scattering, and wave-like tunnelling between branches, on forces from r²SCAN", "program": "The DFT code, phono3py 4.13 and FourPhonon 1.3, with our own scripts for the force constants", "known_error": "In our test of r²SCAN near 300 K on 44 crystals that are bonded in three dimensions, it lay typically 13% above single crystals' measured values and 50% above polycrystals', and one in ten was off by a factor of 2."}, "notes": ["The conductivity is a mean over directions, for the perfect lattice as it is at 0 K, whether or not that survives to this temperature.", "The force constants were fitted to the forces in 86 randomly displaced supercells, with Born charges found by perturbation theory with r²SCAN.", "The strongest bonds set the cubic forces' share, which says little of a loosely held atom.", "The carriers' medians are weighted by the heat that each mode carries, and that of the free path needn't be the product of the other two. These medians follow whichever modes still carry the heat, so more scattering can raise them.", "Branches are counted from the lowest at each wavevector.", "The phonons' mesh has 450 wavevectors, and a listed mode's share of the heat is that of all its equivalent wavevectors together. The modes nearest Γ also stand for the longer waves that the mesh misses, so their shares, and those of the lowest frequencies, depend on the mesh. The four-phonon rates are sampled at random, so the lifetime and share of a mode that is scattered mostly that way can be far off.", "Tunnelling between branches is in the conductivity, and is left out of the shares of the heat and of the medians.", "The grains' walls are taken to scatter every phonon. The values by axis within one grain have the bulk crystal's tunnelling.", "An element's sites are numbered in the order in which the structure lists them.", "Wavevectors q are in the reciprocal axes of the conventional cell.", "The remaining notes are on the crystal's structure and ground state.", "A measured crystal that otherwise matches it is reported with a distortion to a lower symmetry, which the calculated one lacks.", "The gap in r²SCAN is typically 20 to 30% too narrow, by our tests."], "structure": {"cell": {"a": 8.132, "b": 5.862, "c": 9.183, "beta": 115.73}, "sites": [["P", "4e", 0, 0.4825, 0.25], ["P", "8f", 0.134, 0.2041, 0.0551], ["N", "4a", 0, 0, 0], ["N", "8f", 0.1315, 0.3612, 0.1914], ["N", "8f", 0.1448, 0.3554, 0.9001]], "relaxed_in": "r²SCAN", "starting_structure": "a measured one from the Crystallography Open Database"}, "values": {"conductivity_W_per_m_K": 4.9, "conductivity_by_axis_W_per_m_K": {"a": 6.5, "b": 3.8, "c": 5.7}, "principal_conductivities_W_per_m_K": [3.8, 3.9, 7.0], "isotopically_pure_conductivity_W_per_m_K": 4.9, "conductivity_in_100_nm_grains_W_per_m_K": 4.5, "conductivity_by_axis_within_one_100_nm_grain_W_per_m_K": {"a": 5.9, "b": 3.6, "c": 5.0}, "frequency_below_which_heat_is_carried_in_100_nm_grains_cm-1": {"50%": 224, "90%": 663}, "percent_of_heat_by_the_lowest_three_branches_in_100_nm_grains": 31, "lattice_thermal_diffusivity_mm2_per_s": 1.8, "isochoric_heat_capacity_MJ_per_m3_K": 2.69, "heat_carriers": {"median_free_path_nm": 3.1, "median_speed_km_per_s": 4.2, "median_lifetime_ps": 0.79, "percent_of_heat_capacity_that_carries_half_the_heat": 5.8}, "frequency_below_which_heat_is_carried_cm-1": {"50%": 203, "90%": 635}, "percent_of_heat_by_frequency_cm-1": {"0 to 100": 29, "100 to 200": 20, "200 to 300": 21, "300 to 400": 9, "400 to 500": 4, "500 to 600": 4, "600 to 700": 3, "700 to 800": 3, "800 to 900": 2, "over 900": 4}, "percent_of_heat_by_branch": {"1": 12, "2": 20, "3": 5, "4": 6, "5": 3, "6": 4, "7 to 48": 50}, "modes_that_carry_the_most_heat": [{"branch": 2, "at": "q = (1/5, 0, −1/5)", "equivalent_wavevectors": 2, "frequency_cm-1": 63, "speed_km_per_s": 6.5, "lifetime_ps": 16, "percent_of_heat": 3.4}, {"branch": 2, "at": "q = (0, 0, 1/5)", "equivalent_wavevectors": 2, "frequency_cm-1": 54, "speed_km_per_s": 6.8, "lifetime_ps": 13, "percent_of_heat": 2.7}, {"branch": 2, "at": "q = (1/5, 1/9, −1/5)", "equivalent_wavevectors": 4, "frequency_cm-1": 64, "speed_km_per_s": 5.7, "lifetime_ps": 7.3, "percent_of_heat": 1.9}, {"branch": 1, "at": "q = (1/5, 1/9, 0)", "equivalent_wavevectors": 4, "frequency_cm-1": 54, "speed_km_per_s": 4.9, "lifetime_ps": 8.8, "percent_of_heat": 1.6}, {"branch": 2, "at": "q = (1/5, 1/9, 0)", "equivalent_wavevectors": 4, "frequency_cm-1": 71, "speed_km_per_s": 6.4, "lifetime_ps": 4.8, "percent_of_heat": 1.5}, {"branch": 2, "at": "q = (1/5, 0, 0)", "equivalent_wavevectors": 2, "frequency_cm-1": 57, "speed_km_per_s": 5.8, "lifetime_ps": 7.4, "percent_of_heat": 1.2}, {"branch": 1, "at": "q = (1/5, 0, −1/5)", "equivalent_wavevectors": 2, "frequency_cm-1": 51, "speed_km_per_s": 5.3, "lifetime_ps": 8.8, "percent_of_heat": 1.2}, {"branch": 2, "at": "q = (0, 1/9, 1/5)", "equivalent_wavevectors": 4, "frequency_cm-1": 63, "speed_km_per_s": 6.0, "lifetime_ps": 4.3, "percent_of_heat": 1.1}], "heat_capacity_weighted_anharmonic_linewidth_percent_of_frequency": 3.9, "that_linewidth_without_four_phonon_scattering_percent": 2.1, "cubic_forces_at_classical_thermal_displacements_percent_of_harmonic": 15, "four_phonon_percent_of_heat_carrying_phonons_scattering": 33, "tunnelling_percent_of_conductivity": 21}, "ground_state": {"method": "r²SCAN", "program": "dft", "energy_above_hull_meV_per_atom": 0, "magnetic_order": "none"}, "notes_on_the_results": {"notes": ["The direction of the lowest principal value lies along b.", "The conductivity would be 66% higher without four-phonon scattering, and unchanged in the relaxation-time approximation.", "Our own correction for the longest sound waves, which phono3py's mesh samples poorly, gives 7% of the conductivity.", "Tunnelling isn't calculated again for the mean values without four-phonon scattering, with one isotope of each element and in grains, but is held at 1.0 W/(m K).", "By the fitted force constants, the lowest optical mode at Γ is 61 cm⁻¹, with 95% of its kinetic energy on N (45% on N1 and 31% on N2); and the lowest mode of the waves that double the cell, at q = (1/2, 1/2, 0), is 53 cm⁻¹, with 68% of its kinetic energy on N (35% on N2 and 27% on N1) and 32% on P (27% on P2).", "A separate calculation of its harmonic spectrum, by frozen waves, found no imaginary mode at its own wavevectors.", "The remaining notes are on the crystal's structure and ground state.", "The crystal's relaxation began in space group Cc with 16 atoms in the primitive cell, and ended within 0.03 Å of the higher symmetry of space group C2/c."]}, "run_times": {"this_property": ["Drawing of randomly displaced supercells: 2 s on 4 vCPUs (AMD EPYC).", "r²SCAN single point, 68 runs: from 7 s (48 atoms, 12 k-points) to 14 s (80 atoms, 6 k-points) on 16 vCPUs (AMD EPYC), summing to 10 min.", "r²SCAN single point, 22 runs: from 9 s (64 atoms, 4 k-points) to 23 s (48 atoms, 2×2×2 k-mesh) on 4 vCPUs (AMD EPYC), summing to 4.7 min.", "r²SCAN DFPT permittivity and Born charges with their ground state (16 atoms, 50 k-points, further k-points of its own for the field's response): 10 s on 16 vCPUs (AMD EPYC).", "phono3py and FourPhonon, phonon Boltzmann transport with three-phonon scattering and randomly sampled four-phonon processes, after a fit of force constants to given forces (16 atoms, 450 three-phonon q-points): 7.1 min on 16 vCPUs (AMD EPYC).", "Together these used 5.0 vCPU-hours."]}}